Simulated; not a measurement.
{"formula": "C9H10BF4NO2", "space_group": "P-1", "property": "spin–orbit splittings at the band edges", "method": {"name": "r²SCAN with spin–orbit coupling", "program": "dft", "known_error": "In our tests on 11 semiconductors with no atom heavier than tellurium, r²SCAN's split-off energies were typically 5% under the measured ones (in Carrier and Wei, arXiv:cond-mat/0403409), while its gaps are usually too narrow, and its spin splittings have had only one test against measurement (Sakano et al., arXiv:1205.3005)."}, "notes": ["The bands, and so the gap, were made self-consistent with spin–orbit coupling, with no atom moved.", "The crystal has an inversion, which with time reversal keeps every level twofold, so no band's spins are split.", "Coordinates of k are in the reciprocal axes of the conventional cell.", "The remaining notes are on the crystal's structure and ground state.", "In a crystal of molecules, the gap in r²SCAN+rVV10 was typically 35 to 45% narrower than by G₀W₀ in our tests."], "values": {"r²SCAN_gap_without_the_coupling_eV": 2.96, "r²SCAN_gap_with_the_coupling_eV": 2.96, "valence_top_at": "zone-boundary point k = (0, 0, 0.5)", "conduction_bottom_at": "near k = (0.42, −0.58, 0.33)", "valence_spin_splitting_meV": 0, "valence_spin_splitting_coefficient_α_eV_Å": 0, "conduction_spin_splitting_meV": 0, "conduction_spin_splitting_coefficient_α_eV_Å": 0}, "structure": {"cell": {"a": 7.021, "b": 8.967, "c": 9.672, "alpha": 115.92, "beta": 101.65, "gamma": 103.07}, "sites": [["C", "2i", 0.2381, 0.3893, 0.0082], ["C", "2i", 0.2413, 0.3523, 0.1407], ["C", "2i", 0.251, 0.5277, 0.6303], ["C", "2i", 0.2502, 0.6956, 0.6673], ["C", "2i", 0.2535, 0.4795, 0.7482], ["C", "2i", 0.2554, 0.8171, 0.8198], ["C", "2i", 0.2562, 0.5981, 0.9033], ["C", "2i", 0.2561, 0.5508, 0.0291], ["C", "2i", 0.2592, 0.7677, 0.9374], ["H", "2i", 0.1255, 0.7895, 0.5233], ["H", "2i", 0.2198, 0.2786, 0.8922], ["H", "2i", 0.2402, 0.1674, 0.1878], ["H", "2i", 0.2353, 0.6424, 0.4322], ["H", "2i", 0.2512, 0.4371, 0.511], ["H", "2i", 0.256, 0.349, 0.7188], ["H", "2i", 0.2551, 0.9477, 0.847], ["H", "2i", 0.2624, 0.8605, 0.0573], ["H", "2i", 0.2704, 0.6551, 0.1482], ["H", "2i", 0.3813, 0.8484, 0.5785], ["B", "2i", 0.2151, 0.0326, 0.406], ["O", "2i", 0.2274, 0.1852, 0.0939], ["O", "2i", 0.2558, 0.4561, 0.2803], ["N", "2i", 0.2463, 0.7462, 0.5425], ["F", "2i", 0.0532, 0.0993, 0.4098], ["F", "2i", 0.1359, 0.8485, 0.3217], ["F", "2i", 0.3508, 0.0992, 0.563], ["F", "2i", 0.3286, 0.0901, 0.3199]], "relaxed_in": "r²SCAN+rVV10", "starting_structure": "a measured one from the Crystallography Open Database"}, "ground_state": {"method": "r²SCAN+rVV10", "program": "dft", "energy_above_hull_meV_per_atom": 154, "magnetic_order": "none"}, "notes_on_the_results": {"notes": ["Without the coupling, neither edge is a threefold level that lies clear of the other bands, so no split-off energy is given.", "The remaining notes are on the crystal's structure and ground state.", "Its volume ends 7% smaller than in the measured structure from which it began. The calculation leaves out thermal and zero-point expansion."]}, "run_times": {"this_property": ["r²SCAN single point, 2 runs (54 atoms): 10 s (36 k-points) and 18 s (96 k-points) on 16 vCPUs (AMD EPYC).", "r²SCAN single point with band energies, 3 runs (54 atoms, 36 k-points): from 10 s (bands at 30 k-points) to 20 s (bands at 93 k-points) on 16 vCPUs (AMD EPYC), summing to 46 s.", "r²SCAN+SOC single point with band energies (54 atoms, 36 k-points, with a search for the band edges over many further k-points): 33 s on 16 vCPUs (AMD EPYC).", "Together these used 29 vCPU-minutes."]}}